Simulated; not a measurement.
{"formula": "Ba2MgH6", "space_group": "P-3m1", "property": "Seebeck coefficient against doping and temperature", "of": {"carriers": "holes"}, "method": {"name": "Boltzmann equation at a constant relaxation time, on HSE06's bands with spin–orbit coupling, as our own script fitted them to its levels and r²SCAN's", "program": "The DFT code and BoltzTraP2 26.3.1", "known_error": "In our only tests with gaps over 1 eV in r²SCAN, on three oxides and TiCoSb, whose gaps reach 2.2 eV, it fell short of all 14 measured coefficients, typically by a third."}, "notes": ["BoltzTraP2 interpolated the bands from 328 k-points that symmetry leaves distinct, and misses further points near the edges by about 1 meV.", "Each mass is that of one parabolic band with as many holes and the same conductivity or Seebeck coefficient.", "The values without an axis are for grains of all orientations side by side.", "While one sign of carrier conducts, the coefficient depends on how the relaxation time changes with energy, and not on its length. The second set of values has scattering in proportion to the density of states, which in doped crystals missed measurements by more, nearly always falling short, and sometimes had the wrong sign.", "The highest power factor is sought among the dopings of 10¹⁷ to 10²¹ per cm³ that give the coefficient the carriers' own sign, and leave the Fermi level within 0.5 eV of the gap.", "Doping only moves the Fermi level in the static crystal's bands, which is crude at 10²¹ per cm³. Phonon drag and polarons are left out, and whether the crystal can be so doped or so heated isn't calculated.", "The remaining notes are on the crystal's structure and ground state.", "The gap in r²SCAN is typically 20 to 30% too narrow, by our tests."], "values": {"net_doping_per_cm3": [1e+18, 1e+19, 1e+20, 1e+21], "seebeck_coefficient_microvolt_per_K": {"300 K": [659, 461, 266, 84], "600 K": [726, 527, 329, 135], "900 K": [762, 563, 365, 169]}, "seebeck_coefficient_with_scattering_by_density_of_states_microvolt_per_K": {"300 K": [617, 420, 233, 85], "600 K": [710, 512, 316, 128], "900 K": [749, 550, 352, 157]}, "seebeck_coefficient_by_axis_microvolt_per_K": {"a": {"300 K": [646, 448, 253, 78], "600 K": [715, 516, 319, 126], "900 K": [749, 551, 352, 156]}, "c": {"300 K": [668, 470, 274, 87], "600 K": [732, 534, 336, 140], "900 K": [768, 570, 372, 175]}}, "conductivity_over_relaxation_time_1e18_per_ohm_m_s": {"300 K": [0.029, 0.29, 2.9, 26], "600 K": [0.026, 0.26, 2.6, 25], "900 K": [0.025, 0.25, 2.5, 24]}, "conductivity_over_relaxation_time_by_axis_1e18_per_ohm_m_s": {"a": {"300 K": [0.018, 0.18, 1.7, 14], "600 K": [0.015, 0.15, 1.4, 13], "900 K": [0.013, 0.13, 1.3, 12]}, "c": {"300 K": [0.051, 0.51, 5.1, 50], "600 K": [0.05, 0.5, 5.0, 48], "900 K": [0.048, 0.48, 4.8, 47]}}, "fermi_level_below_the_valence_band_top_eV": {"300 K": [-0.13, -0.07, -0.01, 0.09], "600 K": [-0.32, -0.2, -0.08, 0.08], "900 K": [-0.52, -0.34, -0.16, 0.05]}, "conductivity_mass_in_electron_masses": {"300 K": [0.97, 0.97, 0.99, 1.1], "600 K": [1.1, 1.1, 1.1, 1.1], "900 K": [1.1, 1.1, 1.1, 1.2]}, "seebeck_mass_in_electron_masses": {"300 K": [3.6, 3.6, 3.6, 2.9], "600 K": [3.0, 3.0, 3.0, 2.6], "900 K": [2.7, 2.7, 2.6, 2.4]}, "highest_power_factor_over_relaxation_time_1e10_W_per_m_K2_s": {"300 K": 26, "600 K": 48, "900 K": 67}, "doping_at_that_power_factor_per_cm3": {"300 K": 3e+20, "600 K": 6e+20, "900 K": 9e+20}, "seebeck_coefficient_at_that_power_factor_microvolt_per_K": {"300 K": 166, "600 K": 173, "900 K": 175}, "gap_of_these_bands_eV": 3.88}, "structure": {"cell": {"a": 5.694, "c": 4.519}, "sites": [["Ba", "2d", "1/3", "2/3", 0.2672], ["Mg", "1a", 0, 0, 0], ["H", "6i", 0.171, 0.829, 0.7751]], "relaxed_in": "r²SCAN", "starting_structure": "a calculated one from the Materials Project"}, "ground_state": {"method": "r²SCAN", "program": "dft", "energy_above_hull_meV_per_atom": 0, "magnetic_order": "none"}, "notes_on_the_results": {"notes": ["The bands are r²SCAN's, corrected by a fit to HSE06's own levels at 60 k-points. Near the edges the fit misses a point that is left out of it by about 2 meV, on average.", "The bands have a gap of 3.88 eV, against a gap of 3.43 eV in r²SCAN with spin–orbit coupling.", "Within 0.3 eV of their top, the valence bands have maxima at a point near k = (0.31, 0, 0.04) (6 valleys) and at Γ (one valley, 0.13 eV lower). Here k is in the reciprocal axes of the conventional cell. Valleys with a barrier of under 15 meV between them count as one."]}, "run_times": {"this_property": ["r²SCAN+SOC single point with band energies, 4 runs (9 atoms, 80 k-points): from 9 s (bands at 51 k-points) to 17 s (bands at 157 k-points) on 16 vCPUs (Intel Xeon), summing to 52 s.", "r²SCAN+SOC single point with band energies (9 atoms, 80 k-points, bands at 12 k-points): 13 s on 4 vCPUs (Intel Xeon).", "Gaussian-process model of a hybrid's correction to the bands, 3 runs: 1 to 2 s each on 4 vCPUs (AMD EPYC), summing to 4 s.", "HSE06+SOC single point with band energies, 2 runs (9 atoms, 48 k-points, light settings): 57 s (bands at 20 k-points) and 1.9 min (bands at 28 k-points) on 16 vCPUs (Intel Xeon).", "BoltzTraP2, band interpolation and Boltzmann transport (9 atoms, 7 bands, 328 irreducible k-points): 8 s on 4 vCPUs (AMD EPYC).", "BoltzTraP2, band interpolation and search for valleys (9 atoms, 7 bands, 328 irreducible k-points): 5 s on 4 vCPUs (AMD EPYC).", "Together these used 61 vCPU-minutes."]}}